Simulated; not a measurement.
{"step": "Al(MeCp)(CH3)* → Al(MeCp)* + CH3*", "abbreviations": {"MeCp": "methylcyclopentadienyl, C6H7"}, "face": "Al₃Sc(111)", "about": "Part of a network of reactions for the thermal atomic layer deposition of Al3Sc on itself. The slab was cut from the crystal at rev-vdW-DF2's lattice (a = 4.094 Å), and is 7.3 Å thick, with its lowest 50% of atoms held and Al and Sc outermost. In rev-vdW-DF2 it had the lowest surface energy of 9 endings of 5 low-index faces that aren't polar, each in its smallest cell, at chemical potentials midway between those of the film's equilibria with its two neighbouring solids. In rev-vdW-DF2's tests of this slab with Cl, CO and an adatom, a finer k-mesh than the energies' moved an energy of adsorption by up to 0.03 eV (2.3%), a wider cell (where the site was the same) by 0.04 eV (2.8%), and more held layers by 0.11 eV (7.6%), where the percentages are of those energies' mean size.", "method": "Plane-wave PAW DFT in our DFT code. rev-vdW-DF2 made the structures and vibrations, from starts that learned potentials proposed, and r²SCAN+rVV10, optB88-vdW and RPBE are single points on those structures. optB88-vdW is close kin to rev-vdW-DF2, so their agreement shows little, and RPBE has no dispersion, so it binds large fragments too weakly. A star marks what is adsorbed. Each fragment is alone in its cell on a clean face, where a film that grows is crowded and rough. Energies are electronic, with no zero-point energy unless they say so. The slab is Al48Sc16, with its lowest 32 atoms held, in a cell of 1.16 nm² by 25 Å, with a dipole correction. Its k-mesh is 2×2 shifted for structures and 3×3 shifted for energies, which are extrapolated from a Gaussian smearing of 0.2 eV. Each energy had a search for lower electronic states. rev-vdW-DF2's also tested for a magnet, and the other methods have spin only where it found one. Wavenumbers are with the slab held still, so by the reduced mass the stretch of a bond to one of its atoms is too low, by up to about half where that atom is much the lighter. Reactants and products are each at their lowest found, and apart, from runs that aren't among those timed here. Atoms count as bonded within 1.22 times the sum of their covalent radii plus 0.1 Å, and hollows of different stacking aren't told apart.", "search": "The learned potential PET-MAD began 18 scans and 40 guesses with the bonds half made, and refined the lowest, which it also tried at 24 other places. Another learned potential climbed from 32 copies of the lowest tops. DFT tried 4 of the lowest paths, and a lower one may exist. Moves between sites and conformers are taken to be faster than the step. One calculator jumped between all these structures, which is the likely cause of any warning on its trajectory's energy.", "known_errors": ["Against 15 barriers of small molecules on Ru, Rh, Ir and NiAl, derived from measurements (three are those of functionals that match molecular beams, one of them RPBE), the mean absolute error was 0.41 eV (46% of the mean size) in rev-vdW-DF2, 0.50 (55%) in r²SCAN+rVV10, 0.35 (39%) in optB88-vdW and 0.16 (18%) in RPBE. On average rev-vdW-DF2 put the 7 from the gas 0.56 eV (77%) too low, the 5 splittings on the surface 0.29 eV (31%) too low and the 3 recombinations 0.28 eV (22%) too high. In rev-vdW-DF2, 29 differences between them of over 0.2 eV (0.87 on average) were 58% off, and 86% had the right sign. So rev-vdW-DF2 missed our pass mark (0.2 eV and 25%, with differences under 50% off and 85% right in sign). RPBE met it. Trends between faces are barely tested. No measured case had a halogen, a precursor or a large ligand, or was on Mo or a silicide.", "In all 26 whole reactions that were checked against tabulated enthalpies (of metal halides, carbonyls and RuO₄), all four methods put the way from the gaseous precursor to the film too far uphill, by a mean 1.6 to 1.9 eV a molecule (47% to 57% of the mean size). Their spread doesn't show this error, and how it's shared among the steps is unknown.", "A random 162 steps were searched again on PET-MAD alone, about three times as hard and from another seed. In rev-vdW-DF2 its top was over 0.1 eV lower (about 14% of a typical barrier) in 24, and that much higher in 11. Only 10 of the lower ones were converged saddles that lead to the products, and those were at most 0.5 eV lower.", "As a test of the program alone, VASP made r²SCAN+rVV10 single points on the same structures for 1099 steps of smaller fragments without spin. Its barriers differed from our DFT code's by a mean 0.004 eV (0.6% of their mean size), and by at most 0.03."], "outcome": "The top is a saddle that was converged on DFT's forces, with a negative curvature along its mode. DFT relaxations from its two sides gave the structures before and after it. Those could stop at 0.05 eV/Å, so either may be a shelf and no true minimum.", "top_above_the_reactants_eV": {"rev-vdW-DF2": 0.66, "r²SCAN+rVV10": 0.6, "optB88-vdW": 0.72, "RPBE": 0.55, "range": "0.17 eV, 27% of their mean size (0.12 eV without RPBE)"}, "reaction_energy_eV": {"rev-vdW-DF2": -0.11, "r²SCAN+rVV10": -0.29, "optB88-vdW": -0.04, "RPBE": -0.45, "range": "0.41 eV, 184% of their mean size (0.25 eV without RPBE)", "signs": "agree"}, "rates": {"about": "By transition-state theory, at kT/h over the highest in free energy of the top and the two sides, with no tunnelling, diffusion or count of equivalent paths. Where two fragments meet, a constant is per site, and is to be multiplied by both coverages. The adsorbate's atoms vibrate harmonically on a rigid slab, with imaginary modes and those under 50 cm⁻¹ raised to that, which understates the entropy of what is loosely bound.", "°C": [200, 300, 400], "forward": {"rev-vdW-DF2_zero_point_change_to_the_top_eV": -0.01, "rev-vdW-DF2_prefactor_over_the_top_at_300_°C_per_s": "4.9e+12", "log10_rate_constant_per_s": {"rev-vdW-DF2": [5.8, 7.0, 7.9], "r²SCAN+rVV10": [6.3, 7.5, 8.3], "optB88-vdW": [5.1, 6.4, 7.4], "RPBE": [6.9, 8.0, 8.7], "range": [1.8, 1.6, 1.3], "range_without_RPBE": [1.2, 1.1, 0.9]}}, "backward": {"rev-vdW-DF2_zero_point_change_to_the_top_eV": -0.04, "rev-vdW-DF2_prefactor_over_the_top_at_300_°C_per_s": "2.2e+12", "log10_rate_constant_per_s": {"rev-vdW-DF2": [4.5, 5.9, 6.9], "r²SCAN+rVV10": [3.2, 4.9, 6.0], "optB88-vdW": [4.7, 6.0, 7.0], "RPBE": [2.1, 3.9, 5.2], "range": [2.6, 2.1, 1.8], "range_without_RPBE": [1.5, 1.1, 1.0]}}}, "in_rev-vdW-DF2": {"apart": {"Al(MeCp)(CH3)*": "Al to 2 Al and 1 Sc; C to 1 Sc", "Al(MeCp)*": "Al to 3 Al", "CH3*": "C to 1 Al and 1 Sc; H to 1 Sc"}, "along_the_path": {"before": {"eV_against_the_top_on_the_structures_mesh": -0.53, "parting_Al1–C2_Å": 2.0, "bonded": "Al to 2 Al and 1 Sc; C to 1 Sc"}, "top": {"eV_against_the_top_on_the_structures_mesh": 0.0, "parting_Al1–C2_Å": 2.43, "bonded": "Al to 3 Al and 1 Sc; C to 1 Al"}, "after": {"eV_against_the_top_on_the_structures_mesh": -0.57, "parting_Al1–C2_Å": 5.06, "bonded": "Al to 2 Al and 1 Sc; C to 1 Al and 1 Sc; H to 1 Sc"}}, "at_the_top": {"bonds_to_the_slab_Å": {"Al1–Al(s)": [2.63, 2.66, 2.97], "Al1–Sc(s)": [3.18], "C2–Al(s)": [2.2]}, "own_bonds_Å": {"Al1–C2": 2.43, "C6–C10": 1.49, "C10–C11": 1.42, "Al1–C13": 2.52, "C11–C13": 1.42, "Al1–C15": 2.18, "C13–C15": 1.42, "Al1–C17": 2.23, "C10–C17": 1.42, "C15–C17": 1.45}, "bader_charge_e": -0.78, "bader_charges_e": {"Al1": 0.83, "C2": -0.79, "C6": 0.02, "C10": -0.06, "C11": -0.18, "C13": -0.11, "C15": -0.34, "C17": -0.31}, "work_function_eV": {"clean": 4.43, "with_it": 3.74}, "d_band_centre_of_the_bonded_atoms_when_clean_eV": 1.95, "largest_move_of_a_slab_atom_Å": 0.32, "wavenumbers_cm-1": "154i 44 53 64 99 107 120 139 159 179 187 234 286 320 331 403 529 568 598 611 623 758 768 815 839 867 924 960 1004 1009 1029 1057 1210 1213 1215 1334 1341 1356 1362 1390 1393 1423 1442 1476 2808 2910 2924 2937 2975 3004 3043 3110 3122 3134", "structure_Å": "Al1 0.00 0.00 1.87; C2 0.71 -2.31 2.11; H3 0.27 -3.31 2.28; H4 1.82 -2.43 2.15; H5 0.49 -1.80 3.07; C6 2.35 2.42 3.47; H7 3.09 1.73 3.03; H8 2.66 2.62 4.51; H9 2.40 3.36 2.91; C10 0.97 1.85 3.45; C11 -0.22 2.48 2.99; H12 -0.27 3.49 2.57; C13 -1.32 1.64 3.25; H14 -2.36 1.85 2.99; C15 -0.84 0.44 3.84; H16 -1.45 -0.38 4.23; C17 0.60 0.57 3.95; H18 1.27 -0.13 4.44; Sc(s) -0.12 2.54 -0.03; Al(s) -0.20 -2.38 0.11; Al(s) -1.75 0.08 -0.12; Al(s) 1.55 0.20 -0.24"}}, "run_times": ["a search for a fragment's poses with the learned potential PET-MAD (82 atoms): 1,104 s on 16 vCPUs (AMD EPYC).", "a search for a step's saddles with the learned potential PET-MAD (82 atoms): 2,183 s on 16 vCPUs (AMD EPYC).", "rev-vdW-DF2 search for a saddle and its ends in our DFT code, with the learned potential PET-MAD choosing the steps, 2 runs (82 atoms): 261 to 578 s each on 16 vCPUs (AMD EPYC).", "rev-vdW-DF2 relaxation of a slab in our DFT code (64 atoms): 17 s on 16 vCPUs (AMD EPYC).", "rev-vdW-DF2 single point on a slab in our DFT code, with a search for lower electronic states, 3 runs (64 to 82 atoms): 14 to 267 s each on 16 vCPUs (AMD EPYC).", "r²SCAN+rVV10 single point on a slab in our DFT code, with a search for lower electronic states, 2 runs (64 to 82 atoms): 59 to 79 s each on 16 vCPUs (AMD EPYC).", "optB88-vdW single point on a slab in our DFT code, with a search for lower electronic states, 2 runs (64 to 82 atoms): 23 to 28 s each on 16 vCPUs (AMD EPYC).", "RPBE single point on a slab in our DFT code, with a search for lower electronic states, 2 runs (64 to 82 atoms): 12 to 17 s each on 16 vCPUs (AMD EPYC).", "searches for saddles and their ends with a learned potential, and not DFT (82 atoms): 29 s on one shared H100.", "rev-vdW-DF2 force constants of an adsorbate by finite differences in our DFT code, 3 runs (82 atoms): 348 to 580 s each on 16 vCPUs (AMD EPYC)."]}